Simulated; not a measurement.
{"molecule": "ZrCl3(NEtMe)", "what": "How trichloro(ethylmethylamido)zirconium ionises, takes up an electron and breaks into ions, in the gas", "formula": "C3H8Cl3NZr", "ligands": {"NEtMe": "ethylmethylamido"}, "about": "Each species is calculated as one molecule in vacuum, in its lowest form found. Molecules are chosen to fill series, and some have never been made.", "series": ["The ions of MCl3(NEtMe), in the gas", "The ions of ZrCl3X, in the gas", "The ions of ZrClₙ(NEtMe), in the gas", "The ions of ZrCl₄₋ₙ(NEtMe)ₙ, in the gas", "Ions by the loss of Cl from MCl3(NEtMe), in the gas", "Ions by the loss of Cl from ZrCl3X, in the gas", "Ions by the loss of NEtMe from MCl3(NEtMe), in the gas", "Ions by the loss of X from ZrCl3X, in the gas", "Ions by the loss of NEtMe from ZrClₙ(NEtMe), in the gas"], "method": {"program": "PySCF 2.15.1, with density fitting. Our own code converges most of its orbitals, by direct minimisation, moves the atoms, and does some of its sums in a faster order.", "structures": "Relaxed in ωB97X-D3(BJ) and def2-TZVP (def2-SVP on C and H past 12 atoms), with core potentials beyond Kr, and with diffuse s and p functions for an anion. Differences of its forces gave the harmonic vibrations. Hirshfeld's charges and spins rest on spherical, spin-restricted Hartree–Fock atoms in their ground configurations, with fractional fillings.", "search": "A neutral's shapes, conformers and spins were searched with the learned potential OrbMol-v2, and then with DFT. Each ion was relaxed in its likely spins, first in def2-SVP, from the neutral's structure, from forms that the potential proposed and, with up to 8 atoms, from stretched and bent ones. It's the lowest form that any start reached, even if its bonds changed. Other isomers weren't searched for, and may lie lower. For ZrCl2(NEtMe)⁺, a low form with other bonds that the search had passed over was then tried in ωB97M-V. Whatever its spin, such a further form is given only if, with the shared terms, it's over 0.05 eV below the first in ωB97M-V, and below it in another functional too.", "energies": "Differences of single points on those structures, with all electrons and scalar relativity (X2C), in x2c-TZVPPall with diffuse s, p and d functions (on H, x2c-TZVPall with a diffuse s). Each electronic state is the lowest found in ωB97X-D3(BJ), and the other methods start from it. Open shells are unrestricted, and so is a singlet where that was found to lower it. The main method is ωB97M-V, whose VV10 term is added after convergence, and B2GP-PLYP is a double hybrid. Each species has the spin that is lowest in ωB97M-V, unless all three other functionals put another lower. PBE0, and r²SCAN more so, tend to spread a hole or an extra electron too widely, which makes such ions too stable. An anion counts only if it holds its electron, in ωB97M-V and at its own structure, since the energy of one that doesn't depends on the basis.", "shared_terms": "Every method's value includes the same spin–orbit shift, from two-component X2C with Boettger's screening, in a split-valence basis, with 30% exact and 70% non-collinear Slater exchange, whose spin part is scaled where a transition metal's spin would otherwise change. In tests that scaling itself lowered a state by up to 0.14 eV (2% of an ionisation energy), and which states had it isn't recorded. The shift can also miss much of a degenerate level's lowering, which matters most in small radicals of heavy metals. Adiabatic values and thresholds are for 0 K, with the same unscaled zero-point energies. Vertical ones have none. An affinity is positive where the anion lies below the neutral.", "neutrals_whose_search_was_refined_in_PBE0-D3(BJ)_in_dft": ["ZrCl3(NEtMe)", "ZrCl2(NEtMe)", "ZrCl3", "NEtMe"]}, "checks_against_measurements": ["On 24 measured vertical ionisation energies of transition metals' compounds (d⁰ and d¹⁰ halides and oxides, metallocenes and two carbonyls), ωB97M-V is off by a mean of 0.22 eV (2.3%), which passes the limit of 5% that was set beforehand, as do its trends. It had no case like this one, so this counts as unchecked.", "On 23 measured adiabatic ionisation energies of transition metals' compounds (small oxides, carbonyls, Cp compounds and three monofluorides), ωB97M-V is off by a mean of 0.22 eV (2.9%), which passes the limit of 5% that was set beforehand, as do its trends. It had no case like this one, so this counts as unchecked.", "On 36 measured adiabatic electron affinities of transition metals' compounds (mostly oxides and carbonyls, with only two halides), ωB97M-V is off by a mean of 0.20 eV (9.8%), which passes the limit of 12% that was set beforehand, as do its trends. It had no case like this one, so this counts as unchecked.", "On 14 measured vertical detachment energies (two thirds of them of metal halides' closed-shell anions), ωB97M-V is off by a mean of 0.13 eV (2.7%), but that is too few to judge. It gave no value for 1 more. Its mean signed error is -2.0%, and its largest is 0.22 eV. Its differences between related molecules are 17% off, and 5 of the 5 that are clearly not zero have the right sign. The other methods' mean errors are PBE0-D3(BJ) 11.1% on 14, r²SCAN-D4 15.0% on 14, B2GP-PLYP-D3(BJ) 5.4% on 14, CCSD(T) 1.2% on 14.", "On 16 measured thresholds of dissociative ionisation (of halomethanes, three hydrides and three carbonyls), ωB97M-V is off by a mean of 0.25 eV (2.1%), which passes the limit of 3% that was set beforehand, as do its trends. It had no case like this one, so this counts as unchecked.", "Vertical affinities and the other thresholds have no check of their own."], "check_of_the_search": "120 of these molecules, of up to 25 atoms, were drawn at random and calculated again from other starts, with twice the search. Of 63 main-group ones, 59 kept their ionisation energies and adiabatic affinity within 0.05 eV (about 0.5% of an ionisation energy), and in 1 a value changed by over 0.2 eV or only one search found the ion. Of 57 with a transition metal, 54 kept their ionisation energies and adiabatic affinity within 0.05 eV (about 0.5% of an ionisation energy), and in none a value changed by over 0.2 eV or only one search found the ion.", "check_in_a_second_code": "Psi4 1.11 repeated ωB97M-V's single points for 56 small molecules drawn at random, from its own first guess and with no search for the electronic state. Of 99 adiabatic ionisation energies and affinities, 88 agree within 0.02 eV (about 0.2% of an ionisation energy, or 1% of an affinity), and 9 differ by over 0.1 eV. In 8 of those Psi4's total energies are the higher, as they would be if it stopped in a higher state. The median difference is 0.3 meV. ", "doubts": ["Some of these results are doubtful; see the notes after them."], "ionisation": {"vertical_ionisation_energy": {"eV": {"ωB97M-V": 9.13, "PBE0-D3(BJ)": 8.95, "r²SCAN-D4": 8.81, "B2GP-PLYP-D3(BJ)": 9.17}, "agreement": "They agree on its sign, and span 0.36 eV (4% of ωB97M-V's).", "of_which_eV": {"spin–orbit": 0.0}}, "adiabatic_ionisation_energy": {"eV": {"ωB97M-V": 8.45, "PBE0-D3(BJ)": 8.31, "r²SCAN-D4": 8.23, "B2GP-PLYP-D3(BJ)": 8.5}, "agreement": "They agree on its sign, and span 0.27 eV (3% of ωB97M-V's).", "of_which_eV": {"zero-point": -0.05, "spin–orbit": 0.0}}, "the_ion's_relaxation_from_the_neutral's_structure_in_ωB97M-V_eV": -0.64, "the_orbital_that_is_emptied_in_ωB97M-V": {"percent_on": {"N 2p": 62, "H 1s": 12, "Zr 4d": 9, "C 2p": 7, "Cl 3p": 7}, "rms_radius_Å": 1.7, "without_that_electron_it_is_a": "doublet"}}, "attachment": {"vertical_electron_affinity": {"eV": {"ωB97M-V": 0.45, "PBE0-D3(BJ)": 0.42, "r²SCAN-D4": 0.38, "B2GP-PLYP-D3(BJ)": 0.27}, "agreement": "They agree on its sign, and span 0.18 eV (40% of ωB97M-V's).", "of_which_eV": {"spin–orbit": 0.0}}, "adiabatic_electron_affinity": {"eV": {"ωB97M-V": 1.1, "PBE0-D3(BJ)": 1.03, "r²SCAN-D4": 1.0, "B2GP-PLYP-D3(BJ)": 0.92}, "agreement": "They agree on its sign, and span 0.18 eV (16% of ωB97M-V's).", "of_which_eV": {"zero-point": 0.06, "spin–orbit": 0.0}}, "anion's_vertical_detachment_energy": {"eV": {"ωB97M-V": 1.63, "PBE0-D3(BJ)": 1.57, "r²SCAN-D4": 1.48, "B2GP-PLYP-D3(BJ)": 1.46}, "agreement": "They agree on its sign, and span 0.17 eV (10% of ωB97M-V's).", "of_which_eV": {"spin–orbit": 0.0}}, "the_ion's_relaxation_from_the_neutral's_structure_in_ωB97M-V_eV": -0.6, "the_extra_electron's_orbital_in_the_relaxed_anion_in_ωB97M-V": {"percent_on": {"Zr 4d": 74, "Cl 3p": 10, "Zr 5s": 8, "beyond the free atoms' filled and partly filled shells": 6}, "rms_radius_Å": 1.6, "without_that_electron_it_is_a": "singlet"}}, "breaking": {"a_threshold_is": "The least energy that an electron has to bring, for two parts at rest in their lowest forms. An ion can appear later than that, since no barrier or rate of breaking is calculated, and attachment happens only at the molecule's resonances, which aren't calculated either. A negative threshold means that the step gives out energy. To break a bond into neutrals or an ion pair, an electron usually has to excite the molecule first, which can take several eV more than the energy given. Only the breaks that are listed were calculated, and another, such as one within a ligand or the loss of H2 or HX, may need less.", "breaks": [{"parts": [{"species": "ZrCl2(NEtMe)", "name": "dichloro(ethylmethylamido)zirconium", "spins": {"ZrCl2(NEtMe)": "doublet", "ZrCl2(NEtMe)⁺": "singlet", "ZrCl2(NEtMe)⁻": "singlet"}, "in_ωB97M-V_eV": {"adiabatic ionisation energy, to ZrCl2(NEtMe)⁺ (rearranged)": 6.59, "adiabatic electron affinity": 0.82}, "notes": ["ZrCl2(NEtMe)⁺ has 1 new Zr–C contact at a bonding distance (2.51 Å).", "In the search's def2-SVP, the lowest form with the neutral's bonds is a singlet 0.3 eV higher, which may not be a minimum."]}, {"species": "Cl", "name": "chlorine atom", "spins": {"Cl": "doublet", "Cl⁺": "triplet", "Cl⁻": "singlet"}, "in_ωB97M-V_eV": {"adiabatic ionisation energy": 12.99, "adiabatic electron affinity": 3.59}}], "thresholds": [{"bond dissociation energy at 0 K": "ZrCl3(NEtMe) → ZrCl2(NEtMe) + Cl", "eV": {"ωB97M-V": 5.03, "PBE0-D3(BJ)": 4.99, "r²SCAN-D4": 5.04, "B2GP-PLYP-D3(BJ)": 5.1}, "agreement": "They agree on its sign, and span 0.11 eV (2% of ωB97M-V's).", "of_which_eV": {"zero-point": -0.05, "spin–orbit": -0.04}}, {"dissociative ionisation": "e⁻ + ZrCl3(NEtMe) → ZrCl2(NEtMe)⁺ (rearranged) + Cl + 2 e⁻", "eV": {"ωB97M-V": 11.62, "PBE0-D3(BJ)": 11.53, "r²SCAN-D4": 11.58, "B2GP-PLYP-D3(BJ)": 11.6}, "agreement": "They agree on its sign, and span 0.09 eV (1% of ωB97M-V's).", "of_which_eV": {"zero-point": -0.03, "spin–orbit": -0.04}, "dissociation_energy_of_ZrCl3(NEtMe)⁺_into_these_in_ωB97M-V_eV": 3.17}, {"dissociative ionisation": "e⁻ + ZrCl3(NEtMe) → ZrCl2(NEtMe) + Cl⁺ + 2 e⁻", "eV": {"ωB97M-V": 18.01, "PBE0-D3(BJ)": 17.96, "r²SCAN-D4": 18.07, "B2GP-PLYP-D3(BJ)": 17.98}, "agreement": "They agree on its sign, and span 0.11 eV (1% of ωB97M-V's).", "of_which_eV": {"zero-point": -0.05, "spin–orbit": -0.01}, "dissociation_energy_of_ZrCl3(NEtMe)⁺_into_these_in_ωB97M-V_eV": 9.56}, {"dissociative attachment": "e⁻ + ZrCl3(NEtMe) → ZrCl2(NEtMe)⁻ + Cl", "eV": {"ωB97M-V": 4.2, "PBE0-D3(BJ)": 4.32, "r²SCAN-D4": 4.42, "B2GP-PLYP-D3(BJ)": 4.31}, "agreement": "They agree on its sign, and span 0.22 eV (5% of ωB97M-V's).", "of_which_eV": {"zero-point": -0.08, "spin–orbit": -0.04}, "dissociation_energy_of_ZrCl3(NEtMe)⁻_into_these_in_ωB97M-V_eV": 5.3}, {"dissociative attachment": "e⁻ + ZrCl3(NEtMe) → ZrCl2(NEtMe) + Cl⁻", "eV": {"ωB97M-V": 1.44, "PBE0-D3(BJ)": 1.47, "r²SCAN-D4": 1.47, "B2GP-PLYP-D3(BJ)": 1.59}, "agreement": "They agree on its sign, and span 0.15 eV (10% of ωB97M-V's).", "of_which_eV": {"zero-point": -0.05, "spin–orbit": 0.0}, "dissociation_energy_of_ZrCl3(NEtMe)⁻_into_these_in_ωB97M-V_eV": 2.54}, {"ion pair": "e⁻ + ZrCl3(NEtMe) → ZrCl2(NEtMe)⁺ (rearranged) + Cl⁻ + e⁻", "eV": {"ωB97M-V": 8.03, "PBE0-D3(BJ)": 8.01, "r²SCAN-D4": 8.01, "B2GP-PLYP-D3(BJ)": 8.09}, "agreement": "They agree on its sign, and span 0.08 eV (1% of ωB97M-V's).", "of_which_eV": {"zero-point": -0.03, "spin–orbit": 0.0}}]}, {"parts": [{"species": "ZrCl3", "name": "zirconium trichloride", "spins": {"ZrCl3": "doublet", "ZrCl3⁺": "singlet", "ZrCl3⁻": "singlet"}, "in_ωB97M-V_eV": {"adiabatic ionisation energy": 7.89, "adiabatic electron affinity": 1.42}}, {"species": "NEtMe", "name": "ethylmethylaminyl radical", "spins": {"NEtMe": "doublet", "NEtMe⁺": "singlet", "NEtMe⁻": "singlet"}, "in_ωB97M-V_eV": {"adiabatic ionisation energy, to NEtMe⁺ (rearranged)": 5.19, "adiabatic electron affinity": 0.57}, "notes": ["NEtMe⁺ has 1 stretched or broken C–H bond (1.97 Å) and 1 new N–H contact at a bonding distance (1.02 Å).", "In the search's def2-SVP, the lowest form with the neutral's bonds is a triplet 3.6 eV higher, which may not be a minimum."]}], "thresholds": [{"bond dissociation energy at 0 K": "ZrCl3(NEtMe) → ZrCl3 + NEtMe", "eV": {"ωB97M-V": 3.83, "PBE0-D3(BJ)": 3.78, "r²SCAN-D4": 3.7, "B2GP-PLYP-D3(BJ)": 4.03}, "agreement": "They agree on its sign, and span 0.33 eV (9% of ωB97M-V's).", "of_which_eV": {"zero-point": -0.13, "spin–orbit": 0.0}}, {"dissociative ionisation": "e⁻ + ZrCl3(NEtMe) → ZrCl3⁺ + NEtMe + 2 e⁻", "eV": {"ωB97M-V": 11.72, "PBE0-D3(BJ)": 11.59, "r²SCAN-D4": 11.47, "B2GP-PLYP-D3(BJ)": 11.85}, "agreement": "They agree on its sign, and span 0.38 eV (3% of ωB97M-V's).", "of_which_eV": {"zero-point": -0.12, "spin–orbit": 0.0}, "dissociation_energy_of_ZrCl3(NEtMe)⁺_into_these_in_ωB97M-V_eV": 3.27}, {"dissociative ionisation": "e⁻ + ZrCl3(NEtMe) → ZrCl3 + NEtMe⁺ (rearranged) + 2 e⁻", "eV": {"ωB97M-V": 9.02, "PBE0-D3(BJ)": 9.05, "r²SCAN-D4": 9.07, "B2GP-PLYP-D3(BJ)": 9.2}, "agreement": "They agree on its sign, and span 0.18 eV (2% of ωB97M-V's).", "of_which_eV": {"zero-point": 0.0, "spin–orbit": 0.0}, "dissociation_energy_of_ZrCl3(NEtMe)⁺_into_these_in_ωB97M-V_eV": 0.57}, {"dissociative attachment": "e⁻ + ZrCl3(NEtMe) → ZrCl3⁻ + NEtMe", "eV": {"ωB97M-V": 2.41, "PBE0-D3(BJ)": 2.49, "r²SCAN-D4": 2.42, "B2GP-PLYP-D3(BJ)": 2.73}, "agreement": "They agree on its sign, and span 0.32 eV (13% of ωB97M-V's).", "of_which_eV": {"zero-point": -0.15, "spin–orbit": 0.0}, "dissociation_energy_of_ZrCl3(NEtMe)⁻_into_these_in_ωB97M-V_eV": 3.51}, {"dissociative attachment": "e⁻ + ZrCl3(NEtMe) → ZrCl3 + NEtMe⁻", "eV": {"ωB97M-V": 3.27, "PBE0-D3(BJ)": 3.28, "r²SCAN-D4": 3.2, "B2GP-PLYP-D3(BJ)": 3.46}, "agreement": "They agree on its sign, and span 0.26 eV (8% of ωB97M-V's).", "of_which_eV": {"zero-point": -0.21, "spin–orbit": 0.0}, "dissociation_energy_of_ZrCl3(NEtMe)⁻_into_these_in_ωB97M-V_eV": 4.36}, {"ion pair": "e⁻ + ZrCl3(NEtMe) → ZrCl3⁻ + NEtMe⁺ (rearranged) + e⁻", "eV": {"ωB97M-V": 7.6, "PBE0-D3(BJ)": 7.77, "r²SCAN-D4": 7.78, "B2GP-PLYP-D3(BJ)": 7.9}, "agreement": "They agree on its sign, and span 0.30 eV (4% of ωB97M-V's).", "of_which_eV": {"zero-point": -0.02, "spin–orbit": 0.0}}]}], "notes": ["In ωB97M-V the lowest dissociative ionisation here is e⁻ + ZrCl3(NEtMe) → ZrCl3 + NEtMe⁺ (rearranged) + 2 e⁻, at 9.02 eV. It's the lowest in the other methods too.", "Of the thresholds given, the lowest whose ion keeps its own bonds is e⁻ + ZrCl3(NEtMe) → ZrCl3⁺ + NEtMe + 2 e⁻, at 11.72 eV.", "In ωB97M-V the lowest dissociative attachment here is e⁻ + ZrCl3(NEtMe) → ZrCl2(NEtMe) + Cl⁻, at 1.44 eV. It's the lowest in the other methods too."]}, "structures": [{"species": "ZrCl3(NEtMe)", "spin": "singlet", "in_ωB97X-D3(BJ)": {"parts": [{"part": "Zr", "count": 1, "Hirshfeld_charge_e": 0.62}, {"part": "Cl", "count": 2, "distances_Å": {"Zr–Cl": 2.354}, "Hirshfeld_charge_e": -0.22}, {"part": "Cl", "count": 1, "distances_Å": {"Zr–Cl": 2.339}, "Hirshfeld_charge_e": -0.19}, {"part": "NEtMe", "count": 1, "distances_Å": {"Zr–N": 1.964}, "Hirshfeld_charge_e": 0.0}], "angles_degrees": {"Cl–Zr–Cl": [110, 112], "Cl–Zr–N": [107, 108]}, "zero_point_energy_eV": 3.125, "atoms_Å": "Zr 0.000 0.000 0.000; Cl 2.129 -0.114 0.997; Cl -0.623 2.244 -0.350; Cl -0.119 -1.275 -1.957; C -2.575 0.778 2.746; C -1.272 0.035 2.470; N -1.294 -0.781 1.254; C -2.170 -1.936 1.262; H -2.838 1.421 1.892; H -2.474 1.412 3.641; H -3.405 0.077 2.925; H -0.454 0.782 2.375; H -0.978 -0.596 3.329; H -1.936 -2.599 2.115; H -3.231 -1.644 1.330; H -2.034 -2.508 0.332"}}, {"species": "ZrCl3(NEtMe)⁺", "spin": "doublet", "⟨S²⟩_in_ωB97M-V": 0.75, "starts_relaxed": {"by the learned potential": 24, "by DFT": 3}, "in_ωB97X-D3(BJ)": {"parts": [{"part": "Zr", "count": 1, "Hirshfeld_charge_e": 0.72, "Hirshfeld_spin": 0.04}, {"part": "Cl", "count": 3, "distances_Å": {"Zr–Cl": 2.287}, "Hirshfeld_charge_e": -0.09, "Hirshfeld_spin": 0.01}, {"part": "NEtMe", "count": 1, "distances_Å": {"Zr–N": 2.225}, "Hirshfeld_charge_e": 0.54, "Hirshfeld_spin": 0.94}], "angles_degrees": {"Cl–Zr–Cl": [110, 111, 115], "Cl–Zr–N": [102, 107, 111]}, "zero_point_energy_eV": 3.078, "atoms_Å": "Zr 0.000 0.000 0.000; Cl -0.854 -0.330 2.095; Cl -1.240 -0.889 -1.704; Cl 2.155 -0.744 -0.102; C -2.160 2.370 0.054; C -0.919 3.007 -0.551; N 0.254 2.166 -0.441; C 1.527 2.805 -0.669; H -2.396 1.396 -0.412; H -2.065 2.250 1.144; H -3.036 3.008 -0.131; H -1.051 3.197 -1.637; H -0.692 3.993 -0.105; H 2.277 2.081 -1.014; H 1.873 3.216 0.301; H 1.431 3.647 -1.374"}}, {"species": "ZrCl3(NEtMe)⁻", "spin": "doublet", "⟨S²⟩_in_ωB97M-V": 0.75, "starts_relaxed": {"by the learned potential": 24, "by DFT": 3}, "in_ωB97X-D3(BJ)": {"parts": [{"part": "Zr", "count": 1, "Hirshfeld_charge_e": 0.36, "Hirshfeld_spin": 0.81}, {"part": "Cl", "count": 2, "distances_Å": {"Zr–Cl": 2.463}, "Hirshfeld_charge_e": -0.37, "Hirshfeld_spin": 0.04}, {"part": "Cl", "count": 1, "distances_Å": {"Zr–Cl": 2.448}, "Hirshfeld_charge_e": -0.36, "Hirshfeld_spin": 0.04}, {"part": "NEtMe", "count": 1, "distances_Å": {"Zr–N": 2.039}, "Hirshfeld_charge_e": -0.27, "Hirshfeld_spin": 0.07}], "angles_degrees": {"Cl–Zr–Cl": [102, 132], "Cl–Zr–N": [100, 126]}, "zero_point_energy_eV": 3.069, "atoms_Å": "Zr 0.000 0.000 0.000; Cl -1.660 -1.708 0.627; Cl 2.105 -1.202 0.340; Cl 0.432 1.170 -2.123; C 1.154 1.926 2.713; C -0.226 2.359 2.233; N -0.675 1.563 1.123; C -1.973 1.943 0.612; H 1.489 2.543 3.564; H 1.144 0.870 3.029; H 1.895 2.016 1.903; H -0.948 2.292 3.078; H -0.195 3.436 1.950; H -2.256 1.297 -0.245; H -1.993 2.986 0.233; H -2.780 1.828 1.366"}}], "notes_on_the_results": {"doubts": ["The methods disagree on the spin of ZrCl3⁻: the triplet is lower in PBE0-D3(BJ), by up to 0.02 eV. The relaxed ZrCl3⁻ is taken as the singlet in every method.", "In the reference determinant of B2GP-PLYP-D3(BJ), ZrCl3⁻ is a mixture of spins (⟨S²⟩ is 0.62, against 0.00 for a pure singlet), which makes B2GP-PLYP-D3(BJ) less sure."]}, "run_times": ["ωB97X-D3(BJ) relaxations of a neutral species, with its vibrations, and its single points in four functionals and with spin–orbit coupling, and its ions at that structure, its Hartree–Fock orbitals and its dipole in small fields, in PySCF, 2 runs (15 to 16 atoms): 1,121 to 1,339 s each on 8 vCPUs (AMD EPYC).", "search over the ions' shapes, conformers and spins, with the learned potential OrbMol-v2, 4 runs (4 to 16 atoms): 20 to 121 s each on 4 vCPUs (AMD EPYC).", "ωB97X-D3(BJ) relaxations of a cation, with its vibrations, and its single points in four functionals and with spin–orbit coupling, in PySCF, 2 runs (15 to 16 atoms): 789 to 1,964 s each on 8 vCPUs (Intel Xeon).", "ωB97X-D3(BJ) relaxations of an anion, with its vibrations, and its single points in four functionals and with spin–orbit coupling, in PySCF, 2 runs (15 to 16 atoms): 1,978 to 2,652 s each on 8 vCPUs (AMD EPYC).", "ωB97X-D3(BJ) relaxations of a cation, with a single point in ωB97M-V, in PySCF (15 atoms): 45 s on 8 vCPUs (AMD EPYC).", "ωB97X-D3(BJ) relaxations of a neutral species, with its vibrations, and its single points in four functionals and with spin–orbit coupling, and its ions at that structure, its Hartree–Fock orbitals and its dipole in small fields, in PySCF, 3 runs (1 to 12 atoms): 20 to 809 s each on 4 vCPUs (AMD EPYC).", "ωB97X-D3(BJ) relaxations of a cation, with its vibrations, and its single points in four functionals and with spin–orbit coupling, in PySCF, 3 runs (1 to 12 atoms): 14 to 528 s each on 4 vCPUs (AMD EPYC).", "ωB97X-D3(BJ) relaxations of an anion, with its vibrations, and its single points in four functionals and with spin–orbit coupling, in PySCF, 3 runs (1 to 12 atoms): 13 to 1,141 s each on 4 vCPUs (AMD EPYC)."]}